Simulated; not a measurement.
{"formula": "Y4ScIn3", "space_group": "R-3m", "property": "orbital make-up of the electronic states", "method": {"name": "r²SCAN, with Löwdin's projections of the states", "program": "our DFT code", "known_error": "In our tests on 61 crystals, our DFT code and VASP agreed within 0.05 eV on a centre and 1 point on a share nine times in ten, but another choice of orbitals often changes a share by 10 to 60% of itself, and typically moves a centre by 0.1 eV, or by 0.3 for an early metal's d and 0.7 for a metal's p."}, "notes": ["Our DFT code projects the states on free atoms' orbitals, made orthogonal by Löwdin's method, and our own script averages over energy, so counts and shares are approximate.", "A shell's centre is the mean energy of the middle 80% of its filled states, over all its element's atoms, and its marks are the means around their 10% and 90% points. Its count includes its share of the bonds, so a formally empty shell has one too.", "Energies are from the Fermi level, and states are counted down to −17 eV. A shell may have gaps between its marks, so its centre is a mean and needn't be a level. Weight in a distant band can pull a mark far out, and the centre too.", "Densities of states are of both spins, and are converged to about 5%, except beside narrow peaks and in dips. Those at the Fermi level are averaged over about 0.1 eV, so beside a steep edge they take in its tail.", "The rest of the states lies in shells that aren't named, such as most elements' outer s, or in no orbital, as between the atoms. Most metals' empty p shells aren't projected on, so their neighbours' counts and shares take in part of that weight.", "The d shells of Y and Sc are wide enough to take in part of the neighbours' states, so their weight in the filled states and at the Fermi level can be too high.", "These states are calculated without spin–orbit coupling, which would split In 5p.", "The remaining notes are on the crystal's structure and ground state.", "r²SCAN can give a metal moments that are too large, or that the real one lacks, and can choose the wrong order."], "caution": "The crystal's structure or ground state is in some doubt; see the notes after the results.", "values": {"filled_shells": {"Y 4d": {"electrons_per_atom": 2.1, "centre_eV": -1.58, "lower_mark_eV": -4.9, "upper_mark_eV": -0.2}, "Sc 3d": {"electrons_per_atom": 1.7, "centre_eV": -0.75, "lower_mark_eV": -2.8, "upper_mark_eV": -0.1}, "In 5s": {"electrons_per_atom": 1.2, "centre_eV": -5.74, "lower_mark_eV": -6.8, "upper_mark_eV": -3.8}, "In 5p": {"electrons_per_atom": 2.5, "centre_eV": -1.8, "lower_mark_eV": -3.9, "upper_mark_eV": -0.5}}, "states_at_the_fermi_level_per_eV_per_atom": 0.73, "mean_states_per_eV_per_atom_in_ranges_from_the_fermi_level": {"−1.5 to 0 eV": 0.8, "−0.3 to 0 eV": 0.97, "0 to 0.3 eV": 0.73, "0 to 1.5 eV": 0.91}, "shares_at_the_fermi_level_percent": {"Y 4d": 57, "Sc 3d": 22, "In 5p": 14, "In 5s": 1, "the rest": 6}, "states_at_the_fermi_level_per_eV_per_atom_of_its_element": {"Y 4d": 0.84, "Sc 3d": 1.28, "In 5s": 0.016, "In 5p": 0.27}}, "structure": {"cell": {"a": 5.327, "c": 26.576}, "sites": [["Y", "6c", 0, 0, 0.1283], ["Y", "6c", 0, 0, 0.3812], ["Sc", "3a", 0, 0, 0], ["In", "3b", 0, 0, 0.5], ["In", "6c", 0, 0, 0.2613]], "relaxed_in": "r²SCAN", "starting_structure": "a calculated one from the Alexandria database"}, "ground_state": {"method": "r²SCAN", "program": "our DFT code", "energy_above_hull_meV_per_atom": 92, "magnetic_order": "antiferromagnetic"}, "notes_on_the_results": {"notes": ["Within 1.5 eV of the Fermi level the density of states, per eV and atom and averaged over about 0.1 eV, is highest (1.08) at −0.20 eV. Within 1.5 eV of the Fermi level it is lowest (0.55) at −0.60 eV.", "The remaining notes are on the crystal's structure and ground state.", "In its magnetic order, a distortion strains the crystal by up to 2.3% and shifts atoms by up to 0.02 Å, which is averaged out in the structure that is given."]}, "run_times": {"this_property": ["Our DFT code, r²SCAN single point with density of states (16 atoms, 196 k-points, 1,183-point k-mesh for the density of states, spin-polarised): 8.3 min on 16 vCPUs (AMD EPYC)."]}}